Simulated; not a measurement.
{"film": "amorphous Ga–Zn oxide (Ga:Zn = 1:2)", "defect": "one added H", "method": "Plane-wave PAW DFT in VASP 6.6.1, with the potentials In_d, Ga_d_GW, Zn, O and H, at 450 eV, in a periodic amorphous cell of about 72 metal atoms, made self-consistent at the one k-point (¼, ¼, ¼). Each run begins with a rough one in PBEsol, which in a charged cell gives a BRMIX warning, as it starts from neutral atoms. Every run is a single point at a structure that r²SCAN relaxed in our DFT code, in a cell that a learned potential had quenched. A defect's structure is a minimum from a search about one site. It needn't be the lowest there, nor its charge the stable one. The cell has one defect for about 100 O, and a uniform background cancels any charge. Its O are matched to the perfect film's by the least movement, which also names any vacant site, and a distance from the defect is from the nearest of that site and its H. r²SCAN and LAK are meta-GGAs, and HSE06 is a screened hybrid. A quadrupole coupling, as NMR sees it, is C_Q = eQV_zz/h, where V_zz is the largest principal value in size of the electric field gradient at the nucleus, with the atoms at rest and no spin. η is that tensor's asymmetry, from 0 to 1, and near 1 the sign of C_Q means little. Q is 2.85783 for ²H, −25.58 for ¹⁷O, 772 for ¹¹⁵In, 107 for ⁷¹Ga and 122 for ⁶⁷Zn, in mb (Pyykkö, Mol. Phys. 116, 1328, 2018), the last good to 8%. The cores are frozen, so their polarisation is left out. The atoms described are any H, any hydroxyl's O, the nearest metal to any H on metal and, where electrons are trapped, the nearby metal or pair of metals whose spheres gain most s electrons in r²SCAN. Beside an H, those must also match the metals that hold the electrons in our DFT code. If that leaves no O or no metal, the most changed one is added, which is that within 4 Å whose 1s level the defect moves most, up or down. In, Ga and Zn count as bonded to O within 2.65, 2.35 and 2.5 Å, and to H within 2.45, 2.2 and 2.25, and H to O within 1.3.", "film's_making": "The film is modelled by 7 cubic, periodic and stoichiometric cells of 156 atoms, with no surface and no hydrogen of their own. A learned potential cooled each from a melt, at 30 K/ps from 1,900 to 700 K, at no pressure. Most compositions were cooled more slowly, but those like this one then tend to crystallise. 1 more of this film's cells was dropped for beginning to crystallise. r²SCAN relaxed the cells to zero pressure, though a cube keeps a shear stress of about 1 GPa, and aged them: it put a vacancy (neutral, and +2) or a proton at each O, or a hydride beside each metal atom, relaxed, undid that and relaxed again, and kept any form that was over 0.04 eV lower with no O–O or metal–metal bond. A wider search can still find lower ones. A sputtered or ALD film isn't made so, and its structure may differ.", "known_errors": "Against PySCF's r²SCAN with all electrons in 11 small molecules, the gradients at In, Ga and Zn were on average 10 to 12% too small with the usual potentials, and 2 to 4% with semicore ones, which free the next s and p shells. With either they were about 4% too small at O, and 3% too large at H. In four cells of amorphous InGaZnO₄, semicore potentials raised In's by 10%, Ga's by 9% and Zn's by 4%. No value here is corrected for that. In five defects' cells with the usual potentials, a cutoff of 600 eV or four k-points moved an element's in r²SCAN by under 1% on average. No larger cell was tried, and no second code has repeated a film.", "lab_check": "Against seven measured couplings of Zn, Ga and O in crystalline oxides and hydroxides, r²SCAN's median miss was 20%, which misses our bar of 15%, LAK's 20% and HSE06's 18%. r²SCAN's were 20 to 26% too small at three Ga, 43% at the one Zn, and up to 17% too large at three O. With semicore potentials, which we tried afterwards, its median miss was 18%. We found none at In or H, or in a film.", "series": "Quadrupole couplings: added H atoms in amorphous Ga–Zn oxide (Ga:Zn = 1:2)", "cell": {"name": "cell 6, site 147", "atoms_with_no_defect": "Ga24 Zn48 O84", "side_Å": 12.54, "film's_density_g/cm³": 5.14}, "charge": "+1", "hydrogen_is": "a hydroxyl", "atoms_within_4_Å_of_the_defect_or_described_below,_by_their_numbers_in_this_cell,_xyz_in_Å": "H 156: 0.00 0.00 0.00; O 96: 0.19 0.68 0.76; O 92: -0.15 -1.06 -1.05; Ga 4: 1.61 1.61 -0.03; Zn 44: -0.54 -0.23 2.35; Ga 0: 0.00 -2.43 0.14; Ga 21: -1.58 -0.57 -2.01; Zn 32: -2.20 1.49 0.55; O 147: -2.14 1.02 -1.33; O 87: -0.59 -2.07 1.81; O 82: 2.69 0.71 -1.26; O 127: 1.80 -2.64 -0.17; O 94: 0.74 3.01 -0.90; O 110: -2.51 0.31 2.10; O 100: 2.70 2.20 1.34; Ga 19: 2.36 0.40 -3.06; Zn 65: 2.13 -2.55 -2.05; O 152: 0.95 1.50 -3.51", "about_this_form": ["The perfect film here is a lower form of the cell, to which the search for this defect led."], "nuclei": [{"nucleus": "²H of atom 156", "is": "a hydroxyl's H", "neighbours_(and_how_many_O_each_metal_has)": "nearest O at 1.037 and 1.50 Å; its O has Ga at 1.88 Å (4 O), Zn at 1.98 Å (4 O)", "C_Q_MHz": {"r²SCAN": 0.121, "LAK": 0.117, "HSE06": 0.12}, "η": {"r²SCAN": 0.17, "LAK": 0.18, "HSE06": 0.17}}, {"nucleus": "¹⁷O of atom 96", "is": "a hydroxyl's O", "neighbours_(and_how_many_O_each_metal_has)": "Ga at 1.88 Å (4 O), Zn at 1.98 Å (4 O); H at 1.037 Å", "from_the_defect_Å": 1.04, "in_the_perfect_film": "Ga at 1.81 Å (4 O), Zn at 1.88 Å (4 O), Zn at 2.06 Å (5 O)", "moved_from_there_Å": 0.33, "in_the_perfect_film_in_r²SCAN": {"C_Q_MHz": -5.03, "η": 0.91}, "C_Q_MHz": {"r²SCAN": 5.3, "LAK": 5.17, "HSE06": 5.45}, "η": {"r²SCAN": 0.03, "LAK": 0.17, "HSE06": 0.01}}, {"nucleus": "⁶⁷Zn of atom 44", "is": "the most changed metal within 4 Å", "neighbours": "O at 1.89, 1.92, 1.98 and 2.06 Å; nearest metal Zn at 3.00 Å", "from_the_defect_Å": 2.43, "in_the_perfect_film": "O at 1.88, 1.90, 1.94 and 2.10 Å; nearest metal Zn at 2.81 Å", "moved_from_there_Å": 0.06, "in_the_perfect_film_in_r²SCAN": {"C_Q_MHz": 27.7, "η": 0.74}, "C_Q_MHz": {"r²SCAN": 21.4, "LAK": 21.6, "HSE06": 22.0}, "η": {"r²SCAN": 0.79, "LAK": 0.78, "HSE06": 0.82}}], "other_atoms_within_4_Å": {"columns": "the atom (and its neighbours), its distance from the defect in Å, C_Q in MHz in the perfect film in r²SCAN, the same here in r²SCAN, LAK and HSE06, and η here in r²SCAN", "rows": ["O 92 (Ga2, was Ga2Zn) 1.49 5.07 -3.70 -3.37 -3.94 0.55", "Ga 4 (4 O) 2.28 -16.1 7.4 7.4 7.9 0.31", "Ga 0 (4 O) 2.44 -21.0 12.5 12.5 13.2 0.94", "Ga 21 (4 O) 2.62 19.2 18.2 18.1 18.9 0.38", "Zn 32 (4 O, was 5 O) 2.71 -9.5 18.1 18.7 18.8 0.76", "O 147 (GaZn2) 2.72 3.69 3.29 3.04 3.44 0.78", "O 87 (GaZn2) 2.81 4.77 4.71 4.29 4.89 0.38", "O 82 (Ga2Zn) 3.05 5.15 5.07 -4.77 5.33 0.99", "O 127 (Ga2Zn) 3.20 4.80 5.33 4.97 5.53 0.31", "O 94 (Ga2Zn) 3.23 5.45 5.68 5.32 5.88 0.52", "O 110 (GaZn3) 3.28 3.80 3.23 3.14 3.30 0.60", "O 100 (Ga2Zn) 3.73 5.56 5.76 5.33 5.98 0.20", "Ga 19 (4 O) 3.89 16.6 15.2 15.2 15.7 0.26", "Zn 65 (4 O) 3.91 36.0 42.8 43.5 43.1 0.44", "O 152 (Ga2Zn2) 3.94 -2.30 -2.52 -2.36 -2.66 0.87"]}, "run_times": ["r²SCAN ground state, with core levels and field gradients, in VASP, 2 runs (156 to 157 atoms): 392 to 408 s each on 16 vCPUs (AMD EPYC, Intel Xeon).", "LAK ground state, with core levels and field gradients, in VASP (157 atoms): 700 s on 16 vCPUs (Intel Xeon).", "HSE06 ground state, with core levels and field gradients, in VASP (157 atoms): 1,845 s on 16 vCPUs (Intel Xeon)."]}